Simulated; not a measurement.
{"formula": "Nb5NiRu6", "space_group": "Immm", "property": "Bader charges", "method": {"name": "r²SCAN, with Bader's analysis of the density", "program": "our DFT code", "known_error": "In our tests on over 100 crystals, our DFT code's and VASP's mean charges of an element differed by 0.01 e in the median, and by about 0.3 e at most, in perchlorates, where our DFT code's match a calculation with all the electrons."}, "notes": ["Sites are numbered by element in the order of the structure's list, and are given only where an element's atoms differ by 0.05 e or more.", "A Bader charge is not an oxidation state: in a salt it's usually smaller, and in an alloy it also counts how the atoms share the space.", "Our own script averages the atoms' charges, and gives any maximum of the density on a bond between two like atoms of a non-metal or metalloid to those atoms.", "Electrons between the atoms, as in an electride, count as an atom's unless the density has a maximum there."], "structure": {"cell": {"a": 4.287, "b": 6.681, "c": 12.786}, "sites": [["Nb", "2a", 0, 0, 0], ["Nb", "4i", 0, 0, 0.3581], ["Nb", "4j", 0.5, 0, 0.1786], ["Ni", "2d", 0.5, 0, 0.5], ["Ru", "4h", 0, 0.2732, 0.5], ["Ru", "8l", 0, 0.2367, 0.1674]], "relaxed_in": "r²SCAN", "starting_structure": "a calculated one from the Alexandria database"}, "values": {"mean_charges_e": {"Nb": 1.24, "Ni": -0.22, "Ru": -1.0}, "charges_of_unlike_sites_e": {"Ru1": -0.96, "Ru2": -1.02}, "mean_basin_volumes_Å3": {"Nb": 12.8, "Ni": 12.7, "Ru": 17.7}}, "ground_state": {"method": "r²SCAN", "program": "our DFT code", "energy_above_hull_meV_per_atom": 59, "magnetic_order": "none"}, "run_times": {"this_property": ["Our DFT code, r²SCAN single point with Bader charges (12 atoms, 480 k-points): 51 s on 4 vCPUs (AMD EPYC)."]}}